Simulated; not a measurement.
{"formula": "Na3LiNiSeO6", "space_group": "C2", "property": "orbital make-up of the electronic states", "method": {"name": "r²SCAN+U (U = 2.4 eV on Ni), with Löwdin's projections of the states", "program": "our DFT code", "known_error": "In our tests on eleven compounds of Cr to Ni, VASP's U, which acts on other orbitals than our DFT code's, gave the d states 1 to 9 points more of the valence edge, in one made the lowest empty state another band's, and moved the d states' centre up by up to 0.4 eV and the anion's p down by up to 0.6 in the five where those were compared, while another choice of orbitals often changes a share by 10 to 60% of itself."}, "notes": ["Our DFT code projects the states on free atoms' orbitals, made orthogonal by Löwdin's method, and our own script averages over energy, so counts and shares are approximate.", "A shell's centre is the mean energy of the middle 80% of its filled states, over all its element's atoms, and its marks are the means around their 10% and 90% points. Its count includes its share of the bonds, so a formally empty shell has one too.", "What a shell has below the lowest energy that is counted, as in the 2s bands of N, O and F, is left out, so its count can be short.", "Energies are from the valence-band top, and states are counted down to −12 eV. A shell may have gaps between its marks, so its centre is a mean and needn't be a level. Weight in a distant band can pull a mark far out, and the centre too.", "The U lowers the filled states of the shell that it acts on and raises the empty ones, so these figures depend on its size.", "The shares of the highest filled and the lowest empty state are means over any states that are degenerate with them. Those within 0.3 eV can differ, since a flatter band nearby can outweigh that state.", "These states are calculated without spin–orbit coupling, which would split Se 4p.", "The remaining notes are on the crystal's structure and ground state.", "In our tests on oxides of divalent Mn or Ni, the gap in r²SCAN with a U was mostly too narrow, by up to 1.8 eV.", "r²SCAN+U can choose the wrong magnetic order, or give one to a crystal that really has none."], "caution": "Some of these results are doubtful; see the notes after them.", "values": {"filled_shells": {"Ni 3d": {"electrons_per_atom": 8.2, "centre_eV": -2.53, "lower_mark_eV": -4.9, "upper_mark_eV": -0.7}, "Se 4p": {"electrons_per_atom": 1.5, "centre_eV": -6.42, "lower_mark_eV": -6.7, "upper_mark_eV": -5.3}, "O 2p": {"electrons_per_atom": 5.1, "centre_eV": -2.71, "lower_mark_eV": -6.0, "upper_mark_eV": -0.7}}, "shares_within_0.3_eV_of_the_valence_band_top_percent": {"O 2p": 77, "Ni 3d": 20, "the rest": 2}, "shares_within_0.3_eV_of_the_conduction_band_bottom_percent": {"O 2p": 41, "Ni 3d": 2, "the rest": 58}, "shares_of_the_highest_filled_state_percent": {"O 2p": 77, "Ni 3d": 22, "the rest": 2}, "shares_of_the_lowest_empty_state_percent": {"O 2p": 36, "Ni 3d": 1, "the rest": 62}, "other_spins_edge_below_the_valence_band_top_eV": 0.44, "other_spins_edge_above_the_conduction_band_bottom_eV": 0.08, "top_and_bottom_have_opposite_spins": false}, "structure": {"cell": {"a": 5.17, "b": 8.932, "c": 5.507, "beta": 108.54}, "sites": [["Na", "2a", 0, 0, 0], ["Na", "2a", 0, 0.3201, 0], ["Na", "2a", 0, 0.6704, 0], ["Li", "2b", 0, 0.163, 0.5], ["Ni", "2b", 0, 0.8307, 0.5], ["Se", "2b", 0, 0.4966, 0.5], ["O", "4c", 0.2086, 0.6457, 0.6976], ["O", "4c", 0.2181, 0.3512, 0.6983], ["O", "4c", 0.2255, 0.4936, 0.3041]], "relaxed_in": "r²SCAN+U (U = 2.4 eV on Ni)", "starting_structure": "a calculated one from the Open Quantum Materials Database"}, "ground_state": {"method": "r²SCAN+U", "program": "our DFT code", "energy_above_hull_meV_per_atom": 19, "magnetic_order": "ferromagnetic", "kind_of_order_is_decided_in_this_method": false}, "notes_on_the_results": {"notes": ["The rest of the states lies in shells that aren't named, such as most elements' outer s, or in no orbital, as between the atoms. At the conduction-band bottom it is so large that the named shells are a poor description. Most metals' empty p shells aren't projected on, so their neighbours' counts and shares take in part of that weight.", "The remaining notes are on the crystal's structure and ground state.", "The magnetic order is undecided, since the lowest states are too close to rank with confidence.", "The gap depends on the order: in r²SCAN+U and on the same k-points, another state, with opposed spins and no net moment, has a gap that is 0.05 eV wider."]}, "run_times": {"this_property": ["Our DFT code, r²SCAN+U single point with density of states (12 atoms, 180 k-points, 1,859-point k-mesh for the density of states, spin-polarised): 2.5 min on 16 vCPUs (Intel Xeon)."]}}